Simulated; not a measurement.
{"material": "amorphous B₀.₆Ta₀.₄O₁.₉ on monolayer MoSe₂", "family": "amorphous insulators on monolayer channels", "design": {"channel": "MoSe2", "host": "B", "guest": "Ta", "share": 0.4, "nitrogen": 0}, "what": "one periodic stack of amorphous B₀.₆Ta₀.₄O₁.₉ and monolayer MoSe₂, with two interfaces", "formula": "Mo12Ta18B28H8O91Se24", "method": "A stack is periodic, with one perfect trigonal prismatic sheet of 12 formula units between the two faces of a film of the insulator. The film was melted and quenched alone by the learned potential PET-MAD, with every mass set to 25 u, and four hydrogens on each face, which extra anions balance (two H₂O in an oxide). Restraints kept it within 21 Å, the anions apart, and each hydrogen on an anion near its face. That potential, with D3's dispersion, laid the sheet on the film and set the stack's height. Then r²SCAN+rVV10 relaxed its atoms for up to about eight steps at Γ, and r²SCAN at one other k-point lined up the sheet and the film's middle by the potentials at their atoms. The insulator's edges are medians over 6 cells of the glass alone, which PET-MAD quenched and r²SCAN relaxed. They are from PBE0 with 1/ε∞ of exact exchange, in one snapshot of PET-MAD's zero-point and 300 K vibrations. The sheet is cut from the 2H crystal, as r²SCAN+rVV10 relaxes that. Its edges are the free sheet's in HSE06, each moved as spin–orbit coupling moves r²SCAN's. The code is our DFT code, but for the crystal, the spin–orbit shifts and the glass's ε∞, which are VASP's.", "check_against_measurements": {"summary": "This method failed its check, against 20 barriers for holes by photoemission on MoS₂ and WS₂ of one or more layers. A change of insulator was 1.31 eV off (root mean square), where 0.5 was allowed and predicting no change gives 1.28. The values were 1.0 eV off, and the worst, one each of TiO₂ and ZnO, 2.5 eV. Three changes of channel on silica were 0.95 eV off, against 0.57. Six conduction edges by internal photoemission were from 0.4 eV too low to 1.4 eV too high. These figures are from before hydrogen was tethered to the anions in the melt. The channel's gap, which the barrier for electrons subtracts, is unchecked, as are the density, the permittivity and the bonds.", "properties": {}}, "caveats": ["The barriers rest on the dipoles of the film's faces, which the potential and the assumed amount of hydrogen set, and the standard errors leave that out. The potential feels no long-range field, and nothing keeps a film unpolarised. So a stack's barriers are for the film's middle, between faces whose own can differ by 2 eV. An insulator that is grown on a sheet may meet it quite differently, and its screening of the sheet's gap isn't included.", "A stack has a gap if r²SCAN gives it over 0.3 eV at its one k-point. The others are averaged in, and the mean is unsound if they are the majority.", "By our own rule, a cell is partly crystallised if its cations' strongest Bragg peak is over half a perfect crystal's. Glassy ones have 0.15 to 0.4 of it, and some lie between.", "The hybrid's gaps of these glasses can miss those of real films by about 2 eV either way. Silica's is 9.9 eV against a measured 8.9 (Afanas'ev and Stesmans, 2000).", "The quick quench leaves defects in some films, such as molecules of water, or silicon with under four anions."], "this_stack": {"electron_barrier_ev": 1.545, "hole_barrier_ev": 3.427, "r2scan_gap_at_one_k_point_ev": 2.0}, "mean_of_all_stacks": {"electron_barrier_ev": 1.151, "hole_barrier_ev": 3.82, "percent_with_a_gap": 100.0}, "partly_crystallised": false, "strongest_bragg_peak_of_the_cations": 0.168, "closest_pair_across_without_hydrogen": {"atoms": "Se–B", "angstrom": 3.01}, "hydrogens_on_no_anion": 0, "quench_ps": 15.0, "structure_from_learned_potential": {"lattice_angstrom": [[11.46, 0.0, 0.0], [-5.73, 9.924, 0.0], [0.0, 0.0, 27.669]], "sites_fractional": [["Mo", 0.1585, 0.6626, 0.0599], ["Se", 0.8245, 0.3296, 0.9996], ["Se", 0.8241, 0.3277, 0.1195], ["Mo", 0.3251, 0.9955, 0.0595], ["Se", 0.9908, 0.6621, 0.0005], ["Se", 0.9915, 0.6616, 0.1197], ["Mo", 0.1565, 0.1609, 0.0593], ["Se", 0.8242, 0.8281, 0.0008], ["Se", 0.825, 0.8289, 0.1204], ["Mo", 0.3248, 0.4963, 0.0592], ["Se", 0.9899, 0.161, 0.9996], ["Se", 0.9915, 0.1627, 0.1195], ["Mo", 0.4919, 0.8287, 0.0596], ["Se", 0.1578, 0.4964, 0.9998], ["Se", 0.1583, 0.4953, 0.1193], ["Mo", 0.4915, 0.3283, 0.0597], ["Se", 0.1571, 0.9941, 0.9997], ["Se", 0.1587, 0.9961, 0.1194], ["Mo", 0.6578, 0.662, 0.0608], ["Se", 0.324, 0.3275, 0.0], ["Se", 0.323, 0.3286, 0.1179], ["Mo", 0.8245, 0.995, 0.0601], ["Se", 0.4929, 0.6624, 0.9998], ["Se", 0.4901, 0.6621, 0.1195], ["Mo", 0.6584, 0.1619, 0.0593], ["Se", 0.325, 0.8287, 0.9999], ["Se", 0.3255, 0.8295, 0.1194], ["Mo", 0.8242, 0.495, 0.0604], ["Se", 0.4915, 0.162, 0.9995], ["Se", 0.4923, 0.1618, 0.119], ["Mo", 0.9911, 0.8286, 0.0602], ["Se", 0.6587, 0.4968, 0.0012], ["Se", 0.6563, 0.4937, 0.1203], ["Mo", 0.991, 0.3286, 0.0594], ["Se", 0.6589, 0.995, 0.9998], ["Se", 0.6575, 0.9954, 0.1195], ["Ta", 0.5649, 0.4901, 0.3831], ["O", 0.7817, 0.4332, 0.5964], ["O", 0.3452, 0.9559, 0.8022], ["O", 0.2923, 0.7061, 0.316], ["O", 0.9079, 0.0211, 0.501], ["O", 0.334, 0.6775, 0.4268], ["O", 0.2991, 0.3688, 0.6993], ["O", 0.5191, 0.1401, 0.7333], ["B", 0.5545, 0.4788, 0.89], ["B", 0.2127, 0.9865, 0.3161], ["O", 0.0439, 0.6493, 0.8024], ["B", 0.4955, 0.918, 0.51], ["B", 0.8982, 0.475, 0.5711], ["O", 0.6211, 0.4053, 0.8941], ["Ta", 0.8449, 0.6213, 0.6277], ["B", 0.9179, 0.2418, 0.705], ["O", 0.518, 0.8291, 0.2861], ["O", 0.1276, 0.0917, 0.6797], ["B", 0.1493, 0.5286, 0.6293], ["O", 0.5693, 0.8845, 0.4768], ["O", 0.1033, 0.6958, 0.409], ["O", 0.3277, 0.3241, 0.5765], ["O", 0.2391, 0.6298, 0.6574], ["B", 0.4071, 0.5461, 0.2338], ["O", 0.0196, 0.4423, 0.6441], ["Ta", 0.1253, 0.6768, 0.345], ["O", 0.2432, 0.3201, 0.7966], ["O", 0.534, 0.222, 0.5776], ["O", 0.8449, 0.1985, 0.3642], ["O", 0.8796, 0.339, 0.7099], ["O", 0.0807, 0.8902, 0.8218], ["O", 0.3678, 0.1242, 0.4493], ["O", 0.6442, 0.4248, 0.4286], ["O", 0.3719, 0.1945, 0.8448], ["O", 0.6162, 0.7611, 0.6198], ["Ta", 0.8336, 0.6611, 0.2876], ["O", 0.0795, 0.4836, 0.357], ["O", 0.5479, 0.0346, 0.5336], ["B", 0.3783, 0.2459, 0.4553], ["Ta", 0.1746, 0.8245, 0.7763], ["B", 0.3274, 0.3454, 0.5283], ["O", 0.0706, 0.0618, 0.7771], ["O", 0.2272, 0.8276, 0.6525], ["O", 0.2418, 0.0812, 0.3511], ["B", 0.7651, 0.6832, 0.8718], ["O", 0.1009, 0.8036, 0.4993], ["O", 0.0189, 0.2296, 0.5396], ["O", 0.4706, 0.3592, 0.6548], ["O", 0.2427, 0.7452, 0.7299], ["O", 0.3612, 0.6191, 0.2523], ["O", 0.7906, 0.1379, 0.5157], ["Ta", 0.6955, 0.2117, 0.5494], ["Ta", 0.2573, 0.2732, 0.8574], ["O", 0.1323, 0.5215, 0.836], ["Ta", 0.9133, 0.6911, 0.514], ["O", 0.5682, 0.6331, 0.4213], ["O", 0.3886, 0.2905, 0.5011], ["O", 0.5026, 0.302, 0.3459], ["B", 0.7182, 0.4188, 0.4664], ["O", 0.5763, 0.8687, 0.369], ["O", 0.7507, 0.5626, 0.2381], ["B", 0.0856, 0.0116, 0.8194], ["O", 0.1563, 0.3332, 0.8971], ["O", 0.6624, 0.0504, 0.3137], ["B", 0.5953, 0.6516, 0.6456], ["O", 0.4873, 0.1011, 0.3816], ["O", 0.2653, 0.245, 0.2809], ["O", 0.7934, 0.66, 0.5647], ["O", 0.8938, 0.4297, 0.8313], ["O", 0.4428, 0.4733, 0.2142], ["Ta", 0.1098, 0.4179, 0.5247], ["O", 0.6347, 0.6173, 0.887], ["B", 0.9349, 0.4453, 0.679], ["O", 0.6999, 0.6265, 0.6556], ["O", 0.4713, 0.5666, 0.6635], ["Ta", 0.7092, 0.3771, 0.8407], ["Ta", 0.5125, 0.7637, 0.4249], ["Ta", 0.2189, 0.7556, 0.4689], ["O", 0.8484, 0.1288, 0.6774], ["O", 0.0013, 0.7812, 0.2347], ["O", 0.4158, 0.4647, 0.3429], ["B", 0.4128, 0.1439, 0.7133], ["B", 0.5539, 0.2193, 0.3569], ["B", 0.394, 0.0464, 0.4189], ["O", 0.1285, 0.8921, 0.725], ["O", 0.9071, 0.5486, 0.6788], ["O", 0.1329, 0.258, 0.3688], ["O", 0.7816, 0.9904, 0.6094], ["B", 0.9035, 0.1299, 0.5198], ["O", 0.9796, 0.8069, 0.6347], ["B", 0.5856, 0.9174, 0.3231], ["O", 0.7389, 0.1711, 0.6117], ["O", 0.8352, 0.8299, 0.288], ["B", 0.4142, 0.4317, 0.6734], ["O", 0.7075, 0.5886, 0.3416], ["O", 0.363, 0.8235, 0.5146], ["Ta", 0.1537, 0.9459, 0.6539], ["O", 0.8445, 0.8143, 0.8826], ["O", 0.4203, 0.4217, 0.8885], ["Ta", 0.2978, 0.2715, 0.3484], ["O", 0.6172, 0.1859, 0.8407], ["O", 0.172, 0.8571, 0.3264], ["O", 0.3741, 0.3219, 0.4172], ["O", 0.2286, 0.0454, 0.5953], ["O", 0.3392, 0.9146, 0.4278], ["O", 0.9608, 0.6098, 0.3127], ["O", 0.7237, 0.8382, 0.5444], ["O", 0.8525, 0.8017, 0.4858], ["Ta", 0.0189, 0.323, 0.3878], ["Ta", 0.1656, 0.2101, 0.7327], ["B", 0.3911, 0.7202, 0.2867], ["O", 0.1111, 0.0897, 0.861], ["O", 0.2252, 0.0219, 0.2671], ["B", 0.2374, 0.7348, 0.6804], ["Ta", 0.463, 0.1473, 0.7997], ["B", 0.7088, 0.8638, 0.5916], ["O", 0.1802, 0.5002, 0.5846], ["O", 0.2705, 0.4141, 0.5082], ["O", 0.9836, 0.6141, 0.5703], ["O", 0.6055, 0.3664, 0.7907], ["B", 0.7867, 0.0974, 0.6336], ["O", 0.9133, 0.3834, 0.5453], ["O", 0.1363, 0.5783, 0.4929], ["B", 0.2793, 0.1552, 0.2521], ["B", 0.0246, 0.5312, 0.8225], ["O", 0.8384, 0.5387, 0.4756], ["B", 0.7278, 0.1664, 0.3405], ["O", 0.6813, 0.2553, 0.341], ["O", 0.6811, 0.3096, 0.4932], ["O", 0.3427, 0.1759, 0.7466], ["O", 0.0256, 0.3408, 0.4523], ["O", 0.8117, 0.6093, 0.8454], ["O", 0.0285, 0.2562, 0.7284], ["Ta", 0.3922, 0.2158, 0.6081], ["B", 0.8253, 0.8901, 0.511], ["O", 0.3495, 0.1958, 0.2107], ["O", 0.366, 0.0997, 0.6678], ["H", 0.39, 0.2938, 0.2082], ["H", 0.8459, 0.8815, 0.2593], ["H", 0.0063, 0.7372, 0.2055], ["H", 0.0886, 0.8611, 0.2415], ["H", 0.1125, 0.4374, 0.8512], ["H", 0.9369, 0.8535, 0.8716], ["H", 0.9026, 0.6599, 0.8313], ["H", 0.202, 0.4104, 0.9179]]}, "structure_after_r2scan": {"lattice_angstrom": [[11.46, 0.0, 0.0], [-5.73, 9.924, 0.0], [0.0, 0.0, 27.669]], "sites_fractional": [["Mo", 0.1133, 0.644, 0.0548], ["Se", 0.78, 0.3111, 0.9947], ["Se", 0.7794, 0.3091, 0.1149], ["Mo", 0.2798, 0.9771, 0.0547], ["Se", 0.9453, 0.6433, 0.995], ["Se", 0.9468, 0.6442, 0.1151], ["Mo", 0.1121, 0.1427, 0.0547], ["Se", 0.7788, 0.8096, 0.9951], ["Se", 0.7799, 0.8111, 0.1154], ["Mo", 0.28, 0.4771, 0.0545], ["Se", 0.9461, 0.1433, 0.9944], ["Se", 0.9462, 0.1436, 0.1149], ["Mo", 0.4461, 0.8101, 0.0546], ["Se", 0.1129, 0.4773, 0.9947], ["Se", 0.1133, 0.4769, 0.1147], ["Mo", 0.4465, 0.3095, 0.0555], ["Se", 0.1121, 0.976, 0.9945], ["Se", 0.1132, 0.9771, 0.1149], ["Mo", 0.6128, 0.6437, 0.0557], ["Se", 0.2803, 0.3086, 0.9951], ["Se", 0.2782, 0.31, 0.1143], ["Mo", 0.7796, 0.9769, 0.0548], ["Se", 0.4476, 0.6437, 0.9946], ["Se", 0.4453, 0.6439, 0.115], ["Mo", 0.6132, 0.1435, 0.0544], ["Se", 0.2794, 0.8104, 0.9945], ["Se", 0.2799, 0.8106, 0.1148], ["Mo", 0.7795, 0.4766, 0.0555], ["Se", 0.4464, 0.1439, 0.9944], ["Se", 0.4474, 0.1425, 0.1147], ["Mo", 0.946, 0.8105, 0.055], ["Se", 0.6128, 0.4772, 0.9965], ["Se", 0.6127, 0.4763, 0.1159], ["Mo", 0.9463, 0.31, 0.0547], ["Se", 0.6132, 0.9766, 0.9945], ["Se", 0.6126, 0.9768, 0.1146], ["Ta", 0.5604, 0.4797, 0.385], ["O", 0.8077, 0.4479, 0.6149], ["O", 0.377, 0.9715, 0.7942], ["O", 0.2793, 0.6992, 0.3199], ["O", 0.9211, 0.0146, 0.5097], ["O", 0.3257, 0.6693, 0.4317], ["O", 0.3258, 0.3831, 0.6942], ["O", 0.5461, 0.159, 0.7249], ["B", 0.5978, 0.4879, 0.8882], ["B", 0.1986, 0.9775, 0.3191], ["O", 0.0706, 0.667, 0.7963], ["B", 0.4872, 0.9003, 0.5156], ["B", 0.9028, 0.4732, 0.5809], ["O", 0.6624, 0.4118, 0.8884], ["Ta", 0.8725, 0.6383, 0.6365], ["B", 0.9473, 0.2711, 0.7083], ["O", 0.5084, 0.8075, 0.2945], ["O", 0.1489, 0.11, 0.6771], ["B", 0.1769, 0.551, 0.6282], ["O", 0.56, 0.8583, 0.4858], ["O", 0.0927, 0.6895, 0.4119], ["O", 0.3413, 0.3531, 0.5773], ["O", 0.277, 0.6656, 0.647], ["B", 0.3898, 0.5312, 0.2372], ["O", 0.0577, 0.4706, 0.6516], ["Ta", 0.1103, 0.667, 0.3478], ["O", 0.2846, 0.3422, 0.7929], ["O", 0.5594, 0.247, 0.5716], ["O", 0.8329, 0.1885, 0.3684], ["O", 0.9188, 0.3742, 0.7173], ["O", 0.1192, 0.9128, 0.8188], ["O", 0.3674, 0.1173, 0.456], ["O", 0.639, 0.4098, 0.4295], ["O", 0.4074, 0.2117, 0.838], ["O", 0.6615, 0.7995, 0.6372], ["Ta", 0.8286, 0.66, 0.2895], ["O", 0.0681, 0.4747, 0.3613], ["O", 0.5469, 0.02, 0.5382], ["B", 0.3725, 0.2373, 0.4596], ["Ta", 0.204, 0.8431, 0.7706], ["B", 0.3282, 0.3556, 0.5289], ["O", 0.1047, 0.0839, 0.7757], ["O", 0.2617, 0.8606, 0.6469], ["O", 0.2345, 0.0725, 0.3545], ["B", 0.8093, 0.6878, 0.8693], ["O", 0.0921, 0.7969, 0.5025], ["O", 0.0243, 0.23, 0.5441], ["O", 0.5025, 0.3872, 0.648], ["O", 0.271, 0.766, 0.7228], ["O", 0.3457, 0.6018, 0.2591], ["O", 0.7977, 0.1277, 0.5174], ["Ta", 0.696, 0.1978, 0.5484], ["Ta", 0.2978, 0.2969, 0.8542], ["O", 0.1753, 0.5513, 0.8264], ["Ta", 0.9053, 0.6766, 0.5206], ["O", 0.5558, 0.6131, 0.4265], ["O", 0.3839, 0.288, 0.505], ["O", 0.4944, 0.2937, 0.3477], ["B", 0.7138, 0.4021, 0.4669], ["O", 0.5703, 0.8567, 0.3769], ["O", 0.7336, 0.5651, 0.2415], ["B", 0.1241, 0.0344, 0.8179], ["O", 0.1988, 0.371, 0.8867], ["O", 0.6502, 0.0326, 0.3192], ["B", 0.6352, 0.6811, 0.6577], ["O", 0.4796, 0.0955, 0.3857], ["O", 0.2544, 0.2363, 0.285], ["O", 0.7947, 0.6497, 0.5735], ["O", 0.9335, 0.4454, 0.8262], ["O", 0.4212, 0.4588, 0.2148], ["Ta", 0.1051, 0.415, 0.5259], ["O", 0.6809, 0.6262, 0.8869], ["B", 0.9785, 0.4815, 0.6868], ["O", 0.7387, 0.6555, 0.6683], ["O", 0.5073, 0.5907, 0.6703], ["Ta", 0.7462, 0.388, 0.8333], ["Ta", 0.5035, 0.7458, 0.4314], ["Ta", 0.2089, 0.7505, 0.4718], ["O", 0.8668, 0.1625, 0.6802], ["O", 0.0005, 0.7558, 0.2378], ["O", 0.4084, 0.4554, 0.3468], ["B", 0.4409, 0.1676, 0.7068], ["B", 0.5448, 0.2105, 0.3592], ["B", 0.3882, 0.0403, 0.4231], ["O", 0.1572, 0.9139, 0.7203], ["O", 0.9588, 0.5902, 0.687], ["O", 0.1232, 0.2515, 0.372], ["O", 0.8194, 0.0207, 0.6133], ["B", 0.9124, 0.1238, 0.5252], ["O", 0.0072, 0.8268, 0.6307], ["B", 0.5756, 0.9004, 0.3304], ["O", 0.7384, 0.1714, 0.6126], ["O", 0.8445, 0.8347, 0.2909], ["B", 0.4458, 0.453, 0.6716], ["O", 0.7014, 0.5863, 0.3445], ["O", 0.3519, 0.8156, 0.5182], ["Ta", 0.1788, 0.9708, 0.6496], ["O", 0.9031, 0.8109, 0.8846], ["O", 0.4629, 0.4318, 0.8877], ["Ta", 0.2868, 0.2625, 0.3522], ["O", 0.6498, 0.1957, 0.832], ["O", 0.1525, 0.8465, 0.3292], ["O", 0.3638, 0.3067, 0.4206], ["O", 0.251, 0.0734, 0.5903], ["O", 0.3297, 0.9069, 0.4303], ["O", 0.9436, 0.5952, 0.3173], ["O", 0.7402, 0.8422, 0.5569], ["O", 0.8437, 0.7889, 0.4939], ["Ta", 0.0069, 0.3134, 0.3916], ["Ta", 0.1963, 0.2304, 0.7309], ["B", 0.3785, 0.7044, 0.2926], ["O", 0.1525, 0.1137, 0.8591], ["O", 0.2088, 0.0126, 0.2703], ["B", 0.2708, 0.7649, 0.6734], ["Ta", 0.4962, 0.164, 0.7929], ["B", 0.7418, 0.8881, 0.6028], ["O", 0.1854, 0.5033, 0.5836], ["O", 0.2669, 0.4159, 0.5057], ["O", 0.9904, 0.612, 0.5738], ["O", 0.6402, 0.3796, 0.7842], ["B", 0.8068, 0.1201, 0.6367], ["O", 0.9059, 0.3781, 0.5521], ["O", 0.1203, 0.5709, 0.4941], ["B", 0.261, 0.145, 0.2545], ["B", 0.0606, 0.5512, 0.8161], ["O", 0.8209, 0.5251, 0.4821], ["B", 0.7157, 0.1521, 0.3441], ["O", 0.6692, 0.2412, 0.3418], ["O", 0.6904, 0.2873, 0.4876], ["O", 0.3718, 0.1967, 0.7412], ["O", 0.0151, 0.3312, 0.4562], ["O", 0.8386, 0.6153, 0.8349], ["O", 0.0575, 0.2752, 0.7283], ["Ta", 0.4149, 0.2418, 0.602], ["B", 0.8323, 0.8847, 0.5203], ["O", 0.3185, 0.1814, 0.2108], ["O", 0.392, 0.1288, 0.6609], ["H", 0.3588, 0.2791, 0.2071], ["H", 0.8189, 0.8725, 0.2648], ["H", 0.9819, 0.7327, 0.2038], ["H", 0.0765, 0.8474, 0.2413], ["H", 0.166, 0.4733, 0.8439], ["H", 0.9891, 0.8462, 0.8679], ["H", 0.9302, 0.6603, 0.8207], ["H", 0.2198, 0.4258, 0.9152]]}, "definitions": "The barrier for holes is the channel's valence edge less the insulator's, and that for electrons is the insulator's conduction edge less the channel's. By our own rule, the glass's valence edge passes over one filled level for every 20 anions, which in oxides usually puts it 0.2 to 0.7 eV under the highest, and with nitrogen can put it further. Its conduction edge passes over up to as many empty levels that are spread over fewer than ten atoms.", "run_times": ["r²SCAN and HSE06 on the channel in our DFT code, 2 runs (3 to 12 atoms): 10 to 58 s each on 16 vCPUs (AMD EPYC).", "melt, quench and vibrations of the glass with PET-MAD, 6 runs (116 atoms): 1,143 to 2,749 s each on 4 vCPUs (AMD EPYC, Intel Xeon).", "r²SCAN relaxation of the glass in our DFT code, 6 runs (116 atoms): 215 to 746 s each on 16 vCPUs (AMD EPYC, Intel Xeon).", "levels of the glass in our DFT code, once with HSE06 and twice with dielectric-dependent PBE0, 6 runs (116 atoms): 225 to 488 s each on 16 vCPUs (AMD EPYC, Intel Xeon).", "melt and quench of the film with PET-MAD, 16 runs (145 atoms): 2,550 to 3,404 s each on 4 vCPUs (AMD EPYC).", "relaxation of the sheet on the film with PET-MAD and D3, 16 runs (181 atoms): 403 to 692 s each on 4 vCPUs (AMD EPYC).", "r²SCAN+rVV10 relaxation of the stack in our DFT code, 16 runs (181 atoms): 81 to 337 s each on 16 vCPUs (AMD EPYC, Intel Xeon)."]}